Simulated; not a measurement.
{"formula": "Ba5Te4Se", "space_group": "Immm", "property": "infrared spectrum", "method": {"name": "r²SCAN+rVV10, from the harmonic vibrations at Γ and the Born charges, with the response to a field in r²SCAN", "program": "dft", "known_error": "In our tests of r²SCAN on 200 measured infrared and Raman lines of 41 crystals, half of the frequencies were within 1.6% and nine in ten within 7%, soft ones worst, but no intensity was compared with a measurement."}, "notes": ["By symmetry, the optical modes are 4Ag + 4B2g + 4B3g, seen in Raman spectra alone; and 5B1u + 5B2u + 5B3u, seen in infrared spectra alone.", "Only a few kinds of bond are examined in naming a mode's motion, so it may also stretch others.", "The lines are at their harmonic, transverse frequencies. Stability away from Γ wasn't calculated. Intensities are areas, averaged over directions and for a mole of the formula as it's written. A relative one has the largest as 100, and is null where symmetry forbids the line. Brackets give the direction of the field that is absorbed. Only the main shares of the kinetic energy are given.", "The values leave out spin–orbit coupling.", "The remaining notes are on the crystal's structure and ground state.", "The gap in r²SCAN+rVV10 is typically 20 to 30% too narrow, by our tests.", "With spin–orbit coupling a gap in r²SCAN+rVV10 is usually too narrow, so it needn't be nearer the real one than the gap without."], "structure": {"cell": {"a": 4.894, "b": 6.948, "c": 24.544}, "sites": [["Ba", "2a", 0, 0, 0], ["Ba", "4i", 0, 0, 0.2014], ["Ba", "4i", 0, 0, 0.4066], ["Te", "4j", 0.5, 0, 0.0997], ["Te", "4j", 0.5, 0, 0.3032], ["Se", "2d", 0.5, 0, 0.5]], "relaxed_in": "r²SCAN+rVV10", "starting_structure": "a calculated one from the Alexandria database"}, "values": {"infrared_active_lines": 15, "strongest_line_cm-1": 100, "its_intensity_km_per_mol": 454, "total_intensity_km_per_mol": 1512, "highest_polar_longitudinal_frequency_cm-1": 150, "lines": [{"frequency_cm-1": 40, "symmetry": "B2u (∥ b)", "relative_intensity": 0, "raman_active": false, "kinetic_energy": "Ba 62%, Te 31%"}, {"frequency_cm-1": 40, "symmetry": "B3g", "relative_intensity": null, "raman_active": true, "kinetic_energy": "Te 51%, Ba 49%"}, {"frequency_cm-1": 50, "symmetry": "B2g", "relative_intensity": null, "raman_active": true, "kinetic_energy": "Ba 54%, Te 46%"}, {"frequency_cm-1": 56, "symmetry": "B3u (∥ a)", "relative_intensity": 0, "raman_active": false, "kinetic_energy": "Ba 61%, Te 30%"}, {"frequency_cm-1": 62, "symmetry": "B2g", "relative_intensity": null, "raman_active": true, "kinetic_energy": "Ba 78%, Te 22%"}, {"frequency_cm-1": 64, "symmetry": "B3g", "relative_intensity": null, "raman_active": true, "kinetic_energy": "Te 52%, Ba 48%"}, {"frequency_cm-1": 64, "symmetry": "Ag", "relative_intensity": null, "raman_active": true, "kinetic_energy": "Te 52%, Ba 48%"}, {"frequency_cm-1": 64, "symmetry": "B3u (∥ a)", "relative_intensity": 0, "raman_active": false, "kinetic_energy": "Ba 67%, Te 27%"}, {"frequency_cm-1": 65, "symmetry": "B2u (∥ b)", "relative_intensity": 17, "raman_active": false, "kinetic_energy": "Ba 75%, Te 21%", "motion": "stretches Ba–Se"}, {"frequency_cm-1": 66, "symmetry": "B1u (∥ c)", "relative_intensity": 1, "raman_active": false, "kinetic_energy": "Ba 55%, Te 40%"}, {"frequency_cm-1": 80, "symmetry": "Ag", "relative_intensity": null, "raman_active": true, "kinetic_energy": "Te 53%, Ba 47%"}, {"frequency_cm-1": 81, "symmetry": "B2u (∥ b)", "relative_intensity": 16, "raman_active": false, "kinetic_energy": "Se 83%", "motion": "stretches Ba–Se"}, {"frequency_cm-1": 82, "symmetry": "B1u (∥ c)", "relative_intensity": 2, "raman_active": false, "kinetic_energy": "Ba 55%, Te 32%"}, {"frequency_cm-1": 86, "symmetry": "B2g", "relative_intensity": null, "raman_active": true, "kinetic_energy": "Te 78%, Ba 22%", "motion": "stretches Ba–Te"}, {"frequency_cm-1": 91, "symmetry": "B3u (∥ a)", "relative_intensity": 29, "raman_active": false, "kinetic_energy": "Te 55%, Ba 43%", "motion": "stretches Ba–Te"}, {"frequency_cm-1": 98, "symmetry": "B2g", "relative_intensity": null, "raman_active": true, "kinetic_energy": "Te 54%, Ba 46%", "motion": "stretches Ba–Te"}, {"frequency_cm-1": 100, "symmetry": "B1u (∥ c)", "relative_intensity": 100, "raman_active": false, "kinetic_energy": "Ba 46%, Te 34%, Se 20%", "motion": "stretches Ba–Te"}, {"frequency_cm-1": 103, "symmetry": "B3u (∥ a)", "relative_intensity": 9, "raman_active": false, "kinetic_energy": "Se 64%, Ba 26%", "motion": "stretches Ba–Se"}, {"frequency_cm-1": 105, "symmetry": "B3u (∥ a)", "relative_intensity": 72, "raman_active": false, "kinetic_energy": "Ba 49%, Te 38%", "motion": "stretches Ba–Te"}, {"frequency_cm-1": 106, "symmetry": "B2u (∥ b)", "relative_intensity": 69, "raman_active": false, "kinetic_energy": "Te 51%, Ba 49%", "motion": "stretches Ba–Te"}, {"frequency_cm-1": 107, "symmetry": "Ag", "relative_intensity": null, "raman_active": true, "kinetic_energy": "Ba 53%, Te 47%", "motion": "stretches Ba–Te"}, {"frequency_cm-1": 109, "symmetry": "B3g", "relative_intensity": null, "raman_active": true, "kinetic_energy": "Ba 51%, Te 49%", "motion": "stretches Ba–Te"}, {"frequency_cm-1": 110, "symmetry": "B1u (∥ c)", "relative_intensity": 4, "raman_active": false, "kinetic_energy": "Ba 46%, Te 35%, Se 19%", "motion": "stretches Ba–Te"}, {"frequency_cm-1": 111, "symmetry": "B2u (∥ b)", "relative_intensity": 8, "raman_active": false, "kinetic_energy": "Ba 53%, Te 47%", "motion": "stretches Ba–Te"}, {"frequency_cm-1": 112, "symmetry": "B3g", "relative_intensity": null, "raman_active": true, "kinetic_energy": "Ba 52%, Te 48%", "motion": "stretches Ba–Te"}, {"frequency_cm-1": 122, "symmetry": "Ag", "relative_intensity": null, "raman_active": true, "kinetic_energy": "Ba 53%, Te 47%", "motion": "stretches Ba–Te"}, {"frequency_cm-1": 133, "symmetry": "B1u (∥ c)", "relative_intensity": 6, "raman_active": false, "kinetic_energy": "Ba 45%, Se 37%, Te 19%"}]}, "ground_state": {"method": "r²SCAN+rVV10", "program": "dft", "energy_above_hull_meV_per_atom": 12, "magnetic_order": "none"}, "notes_on_the_results": {"notes": ["The Born charges, as means over directions and each element's atoms, are 2.53 for Ba, −2.50 for Te and −2.65 for Se."]}, "run_times": {"this_property": ["r²SCAN+rVV10 finite-difference Γ-point phonons with their ground state (10 atoms, 40 k-points): 80 s on 16 vCPUs (Intel Xeon).", "r²SCAN DFPT permittivity and Born charges with their ground state (10 atoms, 40 k-points, further k-points of its own for the field's response): 50 s on 16 vCPUs (AMD EPYC).", "Together these used 35 vCPU-minutes."]}}